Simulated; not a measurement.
{"formula": "CaHfIrO6", "space_group": "P-31c", "property": "dielectric response", "method": {"name": "r²SCAN finite displacements for the vibrations and the Born charges, by forces and Berry phases, and HSE06 perturbation theory for the electronic permittivity, at 0 K, in its magnetic order and averaged over that order's domains", "program": "dft", "known_error": "In our tests of this method on magnetic insulators in which HSE06 gave a value, most of them with a U, the electronic permittivity was typically 5% from the measured one (12 crystals, whose mean errors reached 10%), and the static one typically 7% (15, many measured at room temperature, whose mean errors reached 21%), but no tested crystal had a moment on a 4d or 5d metal."}, "notes": ["Perturbation theory here doesn't take r²SCAN with spin, so the electronic permittivity is HSE06's, on the same structure.", "The indices and the reflectance, at normal incidence, hold well below the gap and above the vibrations, and the polarisability is by Clausius and Mossotti's relation. A single permittivity is a mean over directions, and the single index and the reflectance follow from the mean electronic permittivity. The principal indices are listed lowest first, and the birefringence is their spread.", "Tensors have x along a and y in the plane of a and b, and a Born tensor is that of the atom at its site's listed position, with a row for each direction of the field.", "The listed frequencies are harmonic, at Γ and transverse, with each degenerate set given once. Stability away from Γ wasn't calculated.", "The values leave out spin–orbit coupling.", "The remaining notes are on the crystal's structure and ground state.", "With spin–orbit coupling a gap in r²SCAN is usually too narrow, so it needn't be nearer the real one than the gap without.", "The magnetic orders were compared without spin–orbit coupling, which is strong on Ir, and can change which is lowest.", "r²SCAN can choose the wrong magnetic order, or give one to a crystal that really has none."], "caution": "Some of these results are doubtful; see the notes after them.", "structure": {"cell": {"a": 5.295, "c": 9.89}, "sites": [["Ca", "2b", 0, 0, 0], ["Hf", "2c", "1/3", "2/3", 0.25], ["Ir", "2d", "2/3", "1/3", 0.25], ["O", "12i", 0.0209, 0.3739, 0.6412]], "relaxed_in": "r²SCAN", "starting_structure": "a calculated one from the Alexandria database"}, "values": {"static_permittivity": 19.9, "electronic_permittivity": 5.13, "ionic_permittivity": 14.8, "refractive_index": 2.27, "principal_refractive_indices": [1.947, 2.409, 2.409], "birefringence": 0.462, "reflectance_below_the_gap": 0.15, "electronic_polarisability_Å3_per_formula_unit": 16.6, "static_permittivity_tensor": [[25.1, 0, 0], [0, 25.1, 0], [0, 0, 9.63]], "electronic_permittivity_tensor": [[5.8, 0, 0], [0, 5.8, 0], [0, 0, 3.79]], "born_charges_e": [{"site": "Ca", "mean": 2.94, "tensor": [[2.67, -0.61, 0], [0.61, 2.67, 0], [0, 0, 3.47]]}, {"site": "Hf", "mean": 5.32, "tensor": [[7.23, 0, 0], [0, 7.23, 0], [0, 0, 1.48]]}, {"site": "Ir", "mean": 6.3, "tensor": [[7.33, 0, 0], [0, 7.33, 0], [0, 0, 4.23]]}, {"site": "O", "mean": -2.43, "tensor": [[-3.36, -1.4, -0.13], [-0.98, -2.38, -0.7], [-0.2, -0.83, -1.53]]}], "infrared_active_frequencies_cm-1": [71, 162, 172, 173, 194, 226, 263, 305, 422, 448, 499, 563, 569, 600], "permittivity_that_each_adds": [0.02, 2.73, 0.64, 1.24, 0.8, 2.74, 0.16, 1.63, 3.79, 0.04, 0.1, 0.17, 0.48, 0.25], "other_optical_frequencies_cm-1": [61, 64, 85, 177, 239, 256, 262, 306, 316, 329, 433, 441, 496, 570, 608, 636, 637, 674, 699, 705], "highest_polar_longitudinal_frequency_cm-1": 717}, "ground_state": {"method": "r²SCAN", "program": "dft", "energy_above_hull_meV_per_atom": 69, "magnetic_order": "antiferromagnetic", "kind_of_order_is_decided_in_this_method": false}, "notes_on_the_results": {"notes": ["Of the 14.8 that the ions add to the mean permittivity, 3.79 comes from the vibration at 422 cm⁻¹ (kinetic energy 91% O), 2.74 from that at 226 cm⁻¹ (62% O, 17% Ca and 14% Hf) and 2.73 from that at 161 cm⁻¹ (45% Hf, 35% O and 14% Ir). The polar vibrations' mean frequency, weighted by what each adds and taken over inverse squares, is 227 cm⁻¹.", "The lowest optical vibration's kinetic energy is 44% Hf, 39% Ir and 17% O, and the highest one's 100% O.", "Where the gap without exact exchange is narrow or closed, as it is here, HSE06's electronic permittivity can be far off.", "The structure's symmetry forbids piezoelectricity.", "For comparison, the crystal was relaxed again and calculated wholly in PBEsol, with a U of 2.5 eV on Ir. Its volume there is 0.9% smaller. Its gap on the k-mesh is then 0.63 eV. That gives a mean electronic permittivity of 8.11 and a static one of 22.9, with the lowest vibration at 60 cm⁻¹. That relaxation, and any run in PBEsol with phonons or Berry phases, count in this record's times, but not in its values.", "The remaining notes are on the crystal's structure and ground state.", "The magnetic order is undecided, since the states that were compared may fill their orbitals differently.", "The ground state's band edges weren't searched for again with spin–orbit coupling, so its gap with that may be too wide.", "Without a U, the gap in r²SCAN of a compound with moments on an open d shell can be several times too narrow."]}, "run_times": {"this_property": ["r²SCAN finite-difference Γ-point phonons with their ground state (36 atoms, 54 k-points, spin-polarised): 31 min on 16 vCPUs (Intel Xeon).", "r²SCAN single point with Berry-phase polarisation, 28 runs (36 atoms, 112 k-points, spin-polarised): 30 s to 4.2 min each on 16 vCPUs, summing to 76 min.", "HSE06 single point (36 atoms, 16 k-points, spin-polarised): 2.6 min on 16 vCPUs (Intel Xeon).", "HSE06 DFPT permittivity and Born charges with their ground state (36 atoms, 16 k-points, further k-points of its own for the field's response, spin-polarised): 39 min on 32 vCPUs (Intel Xeon).", "PBEsol+U single point (36 atoms, 24 k-points, spin-polarised): 41 s on 4 vCPUs (Intel Xeon).", "PBEsol+U single point, 2 runs (36 atoms, spin-polarised): 31 s (90 k-points) and 67 s (96 k-points) on 16 vCPUs (Intel Xeon).", "PBEsol+U relaxation (36 atoms, 54 k-points, spin-polarised, 6 steps): 59 s on 16 vCPUs (Intel Xeon).", "PBEsol+U single point with band energies, 3 runs (36 atoms, 90 k-points, spin-polarised): from 55 s (bands at 20 k-points) to 2.8 min (bands at 94 k-points) on 16 vCPUs (Intel Xeon), summing to 4.9 min.", "PBEsol+U DFPT Γ-point phonons, permittivity and Born charges with their ground state (36 atoms, 90 k-points, further k-points of its own for the field's response, spin-polarised): 48 min on 16 vCPUs (Intel Xeon).", "Together these used 65 vCPU-hours."]}}